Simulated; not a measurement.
{"step": "Zn(dmap)* → Zn* + dmap*", "abbreviations": {"dmap": "1-dimethylamino-2-propoxide, C5H12NO"}, "face": "Ni(111)", "about": "Part of a network of reactions for the thermal atomic layer deposition of Ni on itself. The slab was cut from the crystal at rev-vdW-DF2's lattice (a = 3.497 Å), and is 6.1 Å thick, with its lowest 50% of atoms held. It's a magnet in rev-vdW-DF2, with up to 0.7 μB on an atom, and the learned potentials that proposed its structures take no spin. In rev-vdW-DF2's tests of this slab with Cl, CO and an adatom, a finer k-mesh than the energies' moved an energy of adsorption by up to 0.01 eV (0.8%), a wider cell (where the site was the same) by 0.007 eV (0.4%), and more held layers by 0.01 eV (0.6%), where the percentages are of those energies' mean size. r²SCAN+rVV10 makes the clean slab a stronger magnet than rev-vdW-DF2 does (0.81 μB an atom against 0.65), and can stand apart on it: counted from CH₄ and H₂, it puts a C atom 0.48 eV higher, against at most 0.13 on the pure metals without spin.", "method": "Plane-wave PAW DFT in our DFT code. rev-vdW-DF2 made the structures and vibrations, from starts that learned potentials proposed, and r²SCAN+rVV10, optB88-vdW and RPBE are single points on those structures. optB88-vdW is close kin to rev-vdW-DF2, so their agreement shows little, and RPBE has no dispersion, so it binds large fragments too weakly. A star marks what is adsorbed. Each fragment is alone in its cell on a clean face, where a film that grows is crowded and rough. Energies are electronic, with no zero-point energy unless they say so. The slab is Ni64, with its lowest 32 atoms held, in a cell of 0.85 nm² by 25 Å, with a dipole correction. Its k-mesh is 2×2 shifted for structures and 3×3 shifted for energies, which are extrapolated from a Gaussian smearing of 0.2 eV. Each energy had a search for lower electronic states. rev-vdW-DF2's also tested for a magnet, and the other methods have spin only where it found one. Wavenumbers are with the slab held still, so by the reduced mass the stretch of a bond to one of its atoms is too low, by up to about half where that atom is much the lighter. Reactants and products are each at their lowest found, and apart, from runs that aren't among those timed here. Atoms count as bonded within 1.22 times the sum of their covalent radii plus 0.1 Å, and hollows of different stacking aren't told apart.", "search": "The learned potential PET-MAD began 32 scans, and refined the lowest, which it also tried at 24 other places. Another learned potential climbed from 32 copies of the lowest tops. DFT tried 4 of the lowest paths, and a lower one may exist. Moves between sites and conformers are taken to be faster than the step. One calculator jumped between all these structures, which is the likely cause of any warning on its trajectory's energy.", "known_errors": ["Against 15 barriers of small molecules on Ru, Rh, Ir and NiAl, derived from measurements (three are those of functionals that match molecular beams, one of them RPBE), the mean absolute error was 0.41 eV (46% of the mean size) in rev-vdW-DF2, 0.50 (55%) in r²SCAN+rVV10, 0.35 (39%) in optB88-vdW and 0.16 (18%) in RPBE. On average rev-vdW-DF2 put the 7 from the gas 0.56 eV (77%) too low, the 5 splittings on the surface 0.29 eV (31%) too low and the 3 recombinations 0.28 eV (22%) too high. In rev-vdW-DF2, 29 differences between them of over 0.2 eV (0.87 on average) were 58% off, and 86% had the right sign. So rev-vdW-DF2 missed our pass mark (0.2 eV and 25%, with differences under 50% off and 85% right in sign). RPBE met it. Trends between faces are barely tested. No measured case had a halogen, a precursor or a large ligand, or was on Mo or a silicide.", "In all 26 whole reactions that were checked against tabulated enthalpies (of metal halides, carbonyls and RuO₄), all four methods put the way from the gaseous precursor to the film too far uphill, by a mean 1.6 to 1.9 eV a molecule (47% to 57% of the mean size). Their spread doesn't show this error, and how it's shared among the steps is unknown.", "A random 162 steps were searched again on PET-MAD alone, about three times as hard and from another seed. In rev-vdW-DF2 its top was over 0.1 eV lower (about 14% of a typical barrier) in 24, and that much higher in 11. Only 10 of the lower ones were converged saddles that lead to the products, and those were at most 0.5 eV lower.", "As a test of the program alone, VASP made r²SCAN+rVV10 single points on the same structures for 1099 steps of smaller fragments without spin. Its barriers differed from our DFT code's by a mean 0.004 eV (0.6% of their mean size), and by at most 0.03."], "outcome": "The top is a saddle that was converged on DFT's forces, with a negative curvature along its mode. DFT relaxations from its two sides gave the structures before and after it. Those could stop at 0.05 eV/Å, so either may be a shelf and no true minimum.", "top_above_the_reactants_eV": {"r²SCAN+rVV10": 0.7, "optB88-vdW": 0.58, "RPBE": 0.61}, "reaction_energy_eV": {"rev-vdW-DF2": -0.08, "r²SCAN+rVV10": -0.03, "optB88-vdW": -0.11, "RPBE": 0.23, "range": "0.34 eV, 302% of their mean size (0.08 eV without RPBE)", "signs": "differ, but only by RPBE's"}, "rates": {"about": "By transition-state theory, at kT/h over the highest in free energy of the top and the two sides, with no tunnelling, diffusion or count of equivalent paths. Where two fragments meet, a constant is per site, and is to be multiplied by both coverages. The adsorbate's atoms vibrate harmonically on a rigid slab, with imaginary modes and those under 50 cm⁻¹ raised to that, which understates the entropy of what is loosely bound.", "°C": [200, 300, 400], "forward": {"rev-vdW-DF2_zero_point_change_to_the_top_eV": -0.05, "rev-vdW-DF2_prefactor_over_the_top_at_300_°C_per_s": "6.2e+12", "log10_rate_constant_per_s": {"rev-vdW-DF2": [6.6, 7.7, 8.5], "r²SCAN+rVV10": [5.8, 7.0, 7.9], "optB88-vdW": [7.1, 8.1, 8.8], "RPBE": [6.7, 7.8, 8.6], "range": [1.3, 1.1, 0.9], "range_without_RPBE": [1.3, 1.1, 0.9]}}, "backward": {"rev-vdW-DF2_zero_point_change_to_the_top_eV": -0.04, "rev-vdW-DF2_prefactor_over_the_top_at_300_°C_per_s": "7.9e+12", "log10_rate_constant_per_s": {"rev-vdW-DF2": [5.7, 7.0, 7.9], "r²SCAN+rVV10": [5.5, 6.8, 7.7], "optB88-vdW": [5.9, 7.1, 8.0], "RPBE": [9.2, 9.9, 10.3], "range": [3.7, 3.1, 2.6], "range_without_RPBE": [0.4, 0.3, 0.3]}}}, "in_rev-vdW-DF2": {"apart": {"Zn(dmap)*": "Zn to 3 Ni; O to 3 Ni", "Zn*": "Zn to 3 Ni", "dmap*": "O to 3 Ni; N to 1 Ni"}, "along_the_path": {"before": {"eV_against_the_top_on_the_structures_mesh": -0.54, "parting_Zn1–N12_Å": 2.11, "bonded": "Zn to 3 Ni; O to 3 Ni"}, "top": {"eV_against_the_top_on_the_structures_mesh": 0.0, "parting_Zn1–N12_Å": 3.04, "bonded": "Zn to 4 Ni; O to 3 Ni"}, "after": {"eV_against_the_top_on_the_structures_mesh": -0.51, "parting_Zn1–N12_Å": 4.33, "bonded": "Zn to 3 Ni; O to 3 Ni; N to 1 Ni"}}, "at_the_top": {"bonds_to_the_slab_Å": {"Zn1–Ni(s)": [2.33, 2.33, 2.78, 2.85], "O8–Ni(s)": [1.97, 1.97, 1.98]}, "own_bonds_Å": {"C2–C6": 1.52, "C6–O8": 1.45, "C6–C9": 1.53, "C9–N12": 1.46, "N12–C13": 1.46, "N12–C17": 1.46}, "bader_charge_e": -0.28, "bader_charges_e": {"Zn1": 0.26, "C2": 0.01, "C6": 0.47, "O8": -1.04, "C9": 0.33, "N12": -0.96, "C13": 0.31, "C17": 0.32}, "work_function_eV": {"clean": 5.33, "with_it": 3.73}, "d_band_centre_of_the_bonded_atoms_when_clean_eV": -1.46, "moment_of_the_cell_μB": {"clean": 41.45, "with_it": 41.19}, "largest_move_of_a_slab_atom_Å": 0.1, "wavenumbers_cm-1": "67i 33 63 69 101 108 117 155 187 189 228 236 272 292 302 346 376 404 463 517 536 811 831 897 916 1021 1026 1030 1072 1077 1113 1133 1185 1246 1264 1292 1312 1348 1365 1383 1405 1416 1421 1426 1428 1434 1440 1453 2792 2810 2820 2911 2911 2922 2931 2949 2991 2994 2998 3002", "structure_Å": "Zn1 0.00 0.00 1.90; C2 1.20 -5.39 3.20; H3 0.14 -5.27 2.93; H4 1.27 -5.56 4.29; H5 1.59 -6.27 2.67; C6 1.98 -4.14 2.81; H7 3.06 -4.30 3.03; O8 1.90 -3.95 1.37; C9 1.47 -2.94 3.59; H10 1.57 -3.21 4.67; H11 0.39 -2.83 3.39; N12 2.11 -1.65 3.34; C13 3.57 -1.70 3.35; H14 3.94 -2.34 2.54; H15 3.96 -0.69 3.17; H16 3.96 -2.07 4.32; C17 1.64 -0.68 4.33; H18 0.54 -0.63 4.33; H19 2.04 0.32 4.10; H20 1.96 -0.96 5.36; Ni(s) -0.63 -1.13 -0.04; Ni(s) -1.79 1.03 0.04; Ni(s) 1.87 -1.04 0.03; Ni(s) 0.69 1.10 -0.04; Ni(s) 0.59 -3.22 0.09; Ni(s) 1.90 -5.42 0.05; Ni(s) 3.17 -3.20 0.06"}}, "run_times": ["a search for a fragment's poses with the learned potential PET-MAD (84 atoms): 738 s on 16 vCPUs (Intel Xeon).", "a search for a step's saddles with the learned potential PET-MAD (84 atoms): 1,554 s on 16 vCPUs (Intel Xeon).", "rev-vdW-DF2 search for a saddle and its ends in our DFT code, with the learned potential PET-MAD choosing the steps, 2 runs (84 atoms): 1,126 to 2,630 s each on 16 vCPUs (AMD EPYC, Intel Xeon).", "rev-vdW-DF2 relaxation of a slab in our DFT code (64 atoms): 78 s on 16 vCPUs (AMD EPYC).", "rev-vdW-DF2 single point on a slab in our DFT code, with a search for lower electronic states, 3 runs (64 to 84 atoms): 123 to 237 s each on 16 vCPUs (AMD EPYC).", "r²SCAN+rVV10 single point on a slab in our DFT code, with a search for lower electronic states, 2 runs (64 to 84 atoms): 859 to 1,043 s each on 16 vCPUs (AMD EPYC, Intel Xeon).", "optB88-vdW single point on a slab in our DFT code, with a search for lower electronic states, 2 runs (64 to 84 atoms): 346 to 463 s each on 16 vCPUs (Intel Xeon).", "RPBE single point on a slab in our DFT code, with a search for lower electronic states, 2 runs (64 to 84 atoms): 154 to 187 s each on 16 vCPUs (AMD EPYC, Intel Xeon).", "searches for saddles and their ends with a learned potential, and not DFT (84 atoms): 21 s on one shared H100.", "rev-vdW-DF2 force constants of an adsorbate by finite differences in our DFT code, 4 runs (84 atoms): 981 to 1,521 s each on 16 vCPUs (AMD EPYC, Intel Xeon)."]}